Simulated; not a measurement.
{"material": "monolayer MoSSe (S side down) on Mo(111)", "family": "contacts to monolayer semiconductors", "design": {"channel": "S-down-MoSSe", "contact": "Mo", "face": "(111)"}, "system": "monolayer MoSSe (S side down) on Mo(111)", "channel": "MoSSe (S side down)", "contact": "Mo", "contact_structure": "bcc", "contact_face": "(111)", "method": "One unstrained sheet on a slab of the contact, relaxed in r²SCAN+rVV10 by our DFT code, with 0.1 eV of Gaussian smearing, from a structure that the learned potential PET-MAD had chosen and relaxed. The free sheet's HSE06 band edges, with spin–orbit shifts from r²SCAN in VASP, are placed by the electrostatic potential at the sheet's innermost atoms. The values are the cells' weighted mean.", "check_against_measurements": {"summary": "Against published spectra of 18 monolayers on clean conductors (such as those of Bruix et al.), hole barriers were 0.20 eV off (root mean square, and 0.64 at worst), and the change from one channel to another 0.13 eV off, while three monolayer transistors' electron barriers (Xing et al. and Liu et al.) were 0.16 to 0.63 eV under the calculated ones. The change from one contact to another is much less sure: in those spectra it was 0.23 eV off, no better than predicting no change (0.20), and in devices, mostly of thicker flakes that were calculated as one sheet, it was 0.34 eV off against 0.42, a gain that rests on one laboratory's series, with only 5 of 14 large calculated changes measured at half their size or more. One more measured contact gave no result, as its relaxation didn't settle. A later comparison, with one spectrum each of MoSSe, WSSe, PtTe₂, phosphorene, arsenene and PbI₂ (such as that of Sakano et al.), was worse: their hole barriers were 0.38 eV off (0.73 for phosphorene), and a change of channel 0.41 eV, against 0.73 for predicting none. Beyond those, only the dichalcogenides of Mo and W, PtSe₂, InSe and GaSe were compared. The other properties, the metallic compounds and most of the other contacts weren't.", "properties": {"electron barrier": {"bar": "missed, with an error of 0.23 eV in a change of contact in spectra, against 0.20 for predicting no change, though it met the bar in devices and, over all the spectra, for a change of channel", "least_change_taken_as_resolved": "0.45 eV"}, "hole barrier": {"bar": "missed, with an error of 0.23 eV in a change of contact in spectra, against 0.20 for predicting no change, though it met the bar in devices and, over all the spectra, for a change of channel", "least_change_taken_as_resolved": "0.45 eV"}}, "failed": {"a barrier's change between two contacts, against spectra": "an error in a change of 0.23 eV, against a bar of 0.40 and 0.20 for predicting no change, though it beat that against devices"}}, "limits": "This is an ideal, clean and static contact to an undoped sheet, unlike a metal that is evaporated straight onto one. The free sheet's edges are moved rigidly, which leaves out the contact's screening of the gap and the mixing of their states. Barriers read from transistors can be far lower. Only pure Fe, Co and Ni have spin, and no charge density wave is looked for, though a contact's free top layer can relax into one. The sheet can shift one thin slab's work function by up to about 0.3 eV.", "notes": ["its edges are moved with the potential at its middle, so once carriers enter a band that lies on one side, the barriers can be off by about 0.3 eV"], "caution": "Some of these results are doubtful; see the notes after them.", "definitions": "The electron barrier is the sheet's conduction edge less the Fermi level, and the hole barrier the Fermi level less its valence edge. The spacing is between the two facing planes of atoms. The work of separation parts the two without letting either relax.", "free_sheet": {"structure": "Janus 2H", "lattice_A": [3.237, 3.237], "ionisation_energy_eV": 6.376, "electron_affinity_eV": 4.429}, "values": {"electron_barrier_eV": 0.679, "hole_barrier_eV": 1.268, "work_function_of_slab_underside_eV": 4.029, "vacuum_level_change_on_adding_sheet_eV": 0.268, "rigid_work_of_separation_J_per_m2": 2.345, "spacing_between_outer_planes_A": 1.783}, "cells": [{"contact_thickness": "9 planes", "contact_strains": [-0.0079, -0.0079], "area_A2": 117.94, "weight": 0.5, "values": {"electron_barrier_eV": 0.667, "hole_barrier_eV": 1.28, "work_function_of_slab_underside_eV": 3.942, "vacuum_level_change_on_adding_sheet_eV": 0.343, "rigid_work_of_separation_J_per_m2": 2.392, "spacing_between_outer_planes_A": 1.777}, "largest_force_eV_per_A": 0.019, "structure_from_learned_potential": {"cell_A": [[-3.237, 11.212, 0.0], [-8.092, -8.409, 0.0], [0.0, 0.0, 26.179]], "symbols": ["Mo", "S", "Se", "Mo", "S", "Se", "Mo", "S", "Se", "Mo", "S", "Se", "Mo", "S", "Se", "Mo", "S", "Se", "Mo", "S", "Se", "Mo", "S", "Se", "Mo", "S", "Se", "Mo", "S", "Se", "Mo", "S", "Se", "Mo", "S", "Se", "Mo", "S", "Se", "Mo", "Mo", "Mo", "Mo", "Mo", "Mo", "Mo", "Mo", "Mo", "Mo", "Mo", "Mo", "Mo", "Mo", "Mo", "Mo", "Mo", "Mo", "Mo", "Mo", "Mo", "Mo", "Mo", "Mo", "Mo", "Mo", "Mo", "Mo", "Mo", "Mo", "Mo", "Mo", "Mo", "Mo", "Mo", "Mo", "Mo", "Mo", "Mo", "Mo", "Mo", "Mo", "Mo", "Mo", "Mo", "Mo", "Mo", "Mo", "Mo", "Mo", "Mo", "Mo", "Mo", "Mo", "Mo", "Mo", "Mo", "Mo", "Mo", "Mo", "Mo", "Mo", "Mo"], "positions_A": [[-11.359, -1.008, 17.468], [-11.391, 0.897, 15.941], [-11.388, 0.834, 19.165], [-13.037, 1.751, 17.469], [-12.964, 3.603, 15.959], [-12.988, 3.63, 19.175], [-14.621, 4.512, 17.492], [-14.724, 6.403, 16.039], [-14.537, 6.439, 19.148], [-9.747, 1.755, 17.472], [-9.822, 3.614, 15.945], [-9.789, 3.635, 19.179], [-11.382, 4.602, 17.456], [-11.481, 6.266, 15.577], [-11.333, 6.526, 19.022], [-12.972, 7.378, 17.335], [-13.24, 9.192, 15.639], [-12.942, 9.231, 19.012], [-8.214, 4.591, 17.456], [-7.938, 6.296, 15.678], [-8.204, 6.522, 19.035], [-9.759, 7.196, 17.178], [-9.767, 9.27, 15.558], [-9.785, 9.236, 18.656], [-11.564, 10.271, 17.194], [-11.474, 12.247, 15.634], [-11.374, 11.932, 19.059], [-4.922, 4.572, 17.595], [-4.89, 6.387, 16.051], [-4.957, 6.525, 19.162], [-6.558, 7.438, 17.366], [-6.33, 9.262, 15.583], [-6.627, 9.274, 19.076], [-7.993, 10.273, 17.213], [-8.108, 12.256, 15.744], [-8.187, 11.964, 19.068], [-9.798, 12.912, 17.404], [-9.751, 14.904, 16.081], [-9.83, 14.788, 19.158], [-0.005, 0.001, 13.93], [-2.476, 3.652, 13.897], [-4.466, -0.559, 14.035], [-6.348, -4.292, 14.045], [-5.101, 7.236, 13.87], [-6.929, 3.153, 13.832], [-8.652, -0.813, 14.044], [-9.01, 1.693, 13.137], [-8.296, -5.851, 13.133], [-2.124, -1.459, 13.136], [-7.207, 5.75, 13.193], [-2.744, 6.166, 13.17], [-4.604, 2.112, 13.182], [-6.484, -1.876, 13.082], [-6.704, 0.667, 12.256], [-9.248, 4.271, 12.256], [-3.006, 8.676, 12.256], [-4.855, 4.672, 12.256], [-8.554, -3.337, 12.256], [-2.312, 1.068, 12.256], [-4.161, -2.936, 12.256], [-4.393, -0.4, 11.331], [-6.936, 3.204, 11.331], [-8.785, -0.801, 11.331], [-2.543, 3.604, 11.331], [-6.242, -4.405, 11.331], [-8.092, -8.409, 11.331], [-5.086, 7.208, 11.331], [-2.081, -1.468, 10.407], [-4.624, 2.136, 10.407], [-6.473, -1.869, 10.407], [-8.323, -5.873, 10.407], [-7.167, 5.74, 10.407], [-9.016, 1.735, 10.407], [-2.774, 6.14, 10.407], [-3.006, 8.676, 9.496], [-2.312, 1.068, 9.496], [-4.161, -2.936, 9.496], [-9.248, 4.271, 9.496], [-4.855, 4.672, 9.496], [-6.704, 0.667, 9.496], [-8.554, -3.337, 9.496], [-8.785, -0.801, 8.481], [0.0, 0.0, 8.481], [-5.086, 7.208, 8.481], [-6.936, 3.204, 8.481], [-2.543, 3.604, 8.481], [-4.393, -0.4, 8.481], [-6.242, -4.405, 8.481], [-6.473, -1.869, 7.719], [-9.016, 1.735, 7.719], [-2.774, 6.14, 7.719], [-4.624, 2.136, 7.719], [-8.323, -5.873, 7.719], [-2.081, -1.468, 7.719], [-7.167, 5.74, 7.719], [-4.161, -2.936, 7.0], [-6.704, 0.667, 7.0], [-8.554, -3.337, 7.0], [-2.312, 1.068, 7.0], [-9.248, 4.271, 7.0], [-3.006, 8.676, 7.0], [-4.855, 4.672, 7.0]]}, "structure_after_dft": {"cell_A": [[-3.237, 11.212, 0.0], [-8.092, -8.409, 0.0], [0.0, 0.0, 26.179]], "symbols": ["Mo", "S", "Se", "Mo", "S", "Se", "Mo", "S", "Se", "Mo", "S", "Se", "Mo", "S", "Se", "Mo", "S", "Se", "Mo", "S", "Se", "Mo", "S", "Se", "Mo", "S", "Se", "Mo", "S", "Se", "Mo", "S", "Se", "Mo", "S", "Se", "Mo", "S", "Se", "Mo", "Mo", "Mo", "Mo", "Mo", "Mo", "Mo", "Mo", "Mo", "Mo", "Mo", "Mo", "Mo", "Mo", "Mo", "Mo", "Mo", "Mo", "Mo", "Mo", "Mo", "Mo", "Mo", "Mo", "Mo", "Mo", "Mo", "Mo", "Mo", "Mo", "Mo", "Mo", "Mo", "Mo", "Mo", "Mo", "Mo", "Mo", "Mo", "Mo", "Mo", "Mo", "Mo", "Mo", "Mo", "Mo", "Mo", "Mo", "Mo", "Mo", "Mo", "Mo", "Mo", "Mo", "Mo", "Mo", "Mo", "Mo", "Mo", "Mo", "Mo", "Mo", "Mo"], "positions_A": [[-11.244, -0.926, 17.35], [-11.325, 0.984, 15.811], [-11.331, 0.956, 19.053], [-12.969, 1.842, 17.332], [-12.913, 3.7, 15.813], [-12.933, 3.718, 19.053], [-14.608, 4.585, 17.352], [-14.676, 6.515, 15.997], [-14.489, 6.493, 19.08], [-9.689, 1.862, 17.332], [-9.766, 3.716, 15.814], [-9.74, 3.724, 19.053], [-11.346, 4.694, 17.333], [-11.464, 6.351, 15.509], [-11.279, 6.615, 18.906], [-12.95, 7.525, 17.264], [-13.229, 9.222, 15.519], [-12.868, 9.341, 18.979], [-8.153, 4.742, 17.352], [-7.852, 6.356, 15.518], [-8.142, 6.61, 18.981], [-9.659, 7.303, 17.132], [-9.715, 9.34, 15.532], [-9.716, 9.34, 18.632], [-11.509, 10.309, 17.131], [-11.428, 12.352, 15.51], [-11.295, 12.055, 18.906], [-4.861, 4.667, 17.521], [-4.792, 6.457, 15.999], [-4.864, 6.63, 19.079], [-6.53, 7.447, 17.265], [-6.251, 9.318, 15.509], [-6.575, 9.35, 18.907], [-7.98, 10.407, 17.131], [-8.063, 12.445, 15.519], [-8.14, 12.068, 18.98], [-9.671, 13.048, 17.265], [-9.683, 15.048, 15.999], [-9.796, 14.897, 19.08], [-0.002, -0.003, 13.906], [-2.461, 3.659, 13.839], [-4.443, -0.548, 14.003], [-6.348, -4.288, 14.005], [-5.174, 7.253, 13.838], [-6.93, 3.102, 13.839], [-8.633, -0.771, 14.005], [-9.007, 1.706, 13.091], [-8.304, -5.851, 13.091], [-2.111, -1.463, 13.09], [-7.195, 5.749, 13.13], [-2.752, 6.158, 13.128], [-4.619, 2.107, 13.128], [-6.474, -1.869, 13.087], [-6.704, 0.667, 12.194], [-9.248, 4.271, 12.194], [-3.006, 8.676, 12.194], [-4.855, 4.672, 12.194], [-8.554, -3.337, 12.194], [-2.312, 1.068, 12.194], [-4.161, -2.936, 12.194], [-4.393, -0.4, 11.296], [-6.936, 3.204, 11.296], [-8.785, -0.801, 11.296], [-2.543, 3.604, 11.296], [-6.242, -4.405, 11.296], [-8.092, -8.409, 11.296], [-5.086, 7.208, 11.296], [-2.081, -1.468, 10.311], [-4.624, 2.136, 10.311], [-6.473, -1.869, 10.311], [-8.323, -5.873, 10.311], [-7.167, 5.74, 10.311], [-9.016, 1.735, 10.311], [-2.774, 6.14, 10.311], [-3.006, 8.676, 9.438], [-2.312, 1.068, 9.438], [-4.161, -2.936, 9.438], [-9.248, 4.271, 9.438], [-4.855, 4.672, 9.438], [-6.704, 0.667, 9.438], [-8.554, -3.337, 9.438], [-8.785, -0.801, 8.402], [0.0, 0.0, 8.402], [-5.086, 7.208, 8.402], [-6.936, 3.204, 8.402], [-2.543, 3.604, 8.402], [-4.393, -0.4, 8.402], [-6.242, -4.405, 8.402], [-6.473, -1.869, 7.684], [-9.016, 1.735, 7.684], [-2.774, 6.14, 7.684], [-4.624, 2.136, 7.684], [-8.323, -5.873, 7.684], [-2.081, -1.468, 7.684], [-7.167, 5.74, 7.684], [-4.161, -2.936, 6.947], [-6.704, 0.667, 6.947], [-8.554, -3.337, 6.947], [-2.312, 1.068, 6.947], [-9.248, 4.271, 6.947], [-3.006, 8.676, 6.947], [-4.855, 4.672, 6.947]]}}, {"contact_thickness": "10 planes", "contact_strains": [-0.0079, -0.0079], "area_A2": 117.94, "weight": 0.5, "values": {"electron_barrier_eV": 0.691, "hole_barrier_eV": 1.256, "work_function_of_slab_underside_eV": 4.116, "vacuum_level_change_on_adding_sheet_eV": 0.194, "rigid_work_of_separation_J_per_m2": 2.299, "spacing_between_outer_planes_A": 1.789}, "largest_force_eV_per_A": 0.027, "structure_from_learned_potential": {"cell_A": [[-3.237, 11.212, 0.0], [-8.092, -8.409, 0.0], [0.0, 0.0, 27.08]], "symbols": ["Mo", "S", "Se", "Mo", "S", "Se", "Mo", "S", "Se", "Mo", "S", "Se", "Mo", "S", "Se", "Mo", "S", "Se", "Mo", "S", "Se", "Mo", "S", "Se", "Mo", "S", "Se", "Mo", "S", "Se", "Mo", "S", "Se", "Mo", "S", "Se", "Mo", "S", "Se", "Mo", "Mo", "Mo", "Mo", "Mo", "Mo", "Mo", "Mo", "Mo", "Mo", "Mo", "Mo", "Mo", "Mo", "Mo", "Mo", "Mo", "Mo", "Mo", "Mo", "Mo", "Mo", "Mo", "Mo", "Mo", "Mo", "Mo", "Mo", "Mo", "Mo", "Mo", "Mo", "Mo", "Mo", "Mo", "Mo", "Mo", "Mo", "Mo", "Mo", "Mo", "Mo", "Mo", "Mo", "Mo", "Mo", "Mo", "Mo", "Mo", "Mo", "Mo", "Mo", "Mo", "Mo", "Mo", "Mo", "Mo", "Mo", "Mo", "Mo", "Mo", "Mo", "Mo", "Mo", "Mo", "Mo", "Mo", "Mo", "Mo", "Mo"], "positions_A": [[-17.128, -2.996, 18.282], [-17.084, -0.996, 16.98], [-17.163, -1.142, 20.064], [-18.779, -0.102, 18.384], [-18.549, 1.581, 16.594], [-18.776, 1.812, 19.966], [-20.332, 2.483, 18.113], [-20.345, 4.542, 16.472], [-20.346, 4.541, 19.569], [-15.492, -0.131, 18.504], [-15.444, 1.683, 16.981], [-15.526, 1.819, 20.067], [-17.155, 2.716, 18.287], [-16.906, 4.537, 16.502], [-17.211, 4.566, 19.957], [-18.574, 5.584, 18.109], [-18.68, 7.578, 16.588], [-18.769, 7.264, 19.961], [-13.821, 2.702, 18.384], [-13.866, 4.595, 16.856], [-13.866, 4.553, 20.08], [-15.519, 5.454, 18.37], [-15.441, 7.308, 16.86], [-15.481, 7.329, 20.077], [-17.111, 8.214, 18.38], [-17.178, 10.134, 16.98], [-17.017, 10.132, 20.061], [-10.808, 2.753, 18.11], [-10.736, 4.719, 16.499], [-10.608, 4.439, 19.956], [-12.228, 5.456, 18.37], [-12.303, 7.32, 16.86], [-12.267, 7.34, 20.08], [-13.87, 8.312, 18.372], [-13.972, 9.972, 16.502], [-13.798, 10.22, 19.961], [-15.425, 11.098, 18.284], [-15.717, 12.874, 16.591], [-15.402, 12.951, 19.963], [0.154, 0.014, 14.946], [-2.543, 3.603, 14.841], [-4.444, -0.366, 14.767], [-6.246, -4.466, 14.767], [-5.028, 7.238, 14.769], [-7.0, 3.065, 14.946], [-8.871, -0.678, 14.943], [-9.018, 1.735, 13.984], [-8.319, -5.914, 14.044], [-2.058, -1.444, 14.09], [-7.156, 5.71, 14.089], [-2.742, 6.166, 14.046], [-4.662, 2.154, 14.044], [-6.506, -1.862, 14.09], [-6.704, 0.667, 13.173], [-9.248, 4.271, 13.173], [-3.006, 8.676, 13.173], [-4.855, 4.672, 13.173], [-8.554, -3.337, 13.173], [-2.312, 1.068, 13.173], [-4.161, -2.936, 13.173], [-4.393, -0.4, 12.276], [-6.936, 3.204, 12.276], [-8.785, -0.801, 12.276], [-2.543, 3.604, 12.276], [-6.242, -4.405, 12.276], [-8.092, -8.409, 12.276], [-5.086, 7.208, 12.276], [-2.081, -1.468, 11.313], [-4.624, 2.136, 11.313], [-6.473, -1.869, 11.313], [-8.323, -5.873, 11.313], [-7.167, 5.74, 11.313], [-9.016, 1.735, 11.313], [-2.774, 6.14, 11.313], [-3.006, 8.676, 10.411], [-2.312, 1.068, 10.411], [-4.161, -2.936, 10.411], [-9.248, 4.271, 10.411], [-4.855, 4.672, 10.411], [-6.704, 0.667, 10.411], [-8.554, -3.337, 10.411], [-8.785, -0.801, 9.476], [0.0, 0.0, 9.476], [-5.086, 7.208, 9.476], [-6.936, 3.204, 9.476], [-2.543, 3.604, 9.476], [-4.393, -0.4, 9.476], [-6.242, -4.405, 9.476], [-6.473, -1.869, 8.468], [-9.016, 1.735, 8.468], [-2.774, 6.14, 8.468], [-4.624, 2.136, 8.468], [-8.323, -5.873, 8.468], [-2.081, -1.468, 8.468], [-7.167, 5.74, 8.468], [-4.161, -2.936, 7.713], [-6.704, 0.667, 7.713], [-8.554, -3.337, 7.713], [-2.312, 1.068, 7.713], [-9.248, 4.271, 7.713], [-3.006, 8.676, 7.713], [-4.855, 4.672, 7.713], [-5.086, 7.208, 7.0], [-4.393, -0.4, 7.0], [-6.242, -4.405, 7.0], [-3.237, 11.212, 7.0], [-6.936, 3.204, 7.0], [-8.785, -0.801, 7.0], [-2.543, 3.604, 7.0]]}, "structure_after_dft": {"cell_A": [[-3.237, 11.212, 0.0], [-8.092, -8.409, 0.0], [0.0, 0.0, 27.08]], "symbols": ["Mo", "S", "Se", "Mo", "S", "Se", "Mo", "S", "Se", "Mo", "S", "Se", "Mo", "S", "Se", "Mo", "S", "Se", "Mo", "S", "Se", "Mo", "S", "Se", "Mo", "S", "Se", "Mo", "S", "Se", "Mo", "S", "Se", "Mo", "S", "Se", "Mo", "S", "Se", "Mo", "Mo", "Mo", "Mo", "Mo", "Mo", "Mo", "Mo", "Mo", "Mo", "Mo", "Mo", "Mo", "Mo", "Mo", "Mo", "Mo", "Mo", "Mo", "Mo", "Mo", "Mo", "Mo", "Mo", "Mo", "Mo", "Mo", "Mo", "Mo", "Mo", "Mo", "Mo", "Mo", "Mo", "Mo", "Mo", "Mo", "Mo", "Mo", "Mo", "Mo", "Mo", "Mo", "Mo", "Mo", "Mo", "Mo", "Mo", "Mo", "Mo", "Mo", "Mo", "Mo", "Mo", "Mo", "Mo", "Mo", "Mo", "Mo", "Mo", "Mo", "Mo", "Mo", "Mo", "Mo", "Mo", "Mo", "Mo", "Mo", "Mo"], "positions_A": [[-17.081, -2.96, 18.239], [-17.073, -0.968, 16.959], [-17.183, -1.117, 20.053], [-18.774, -0.074, 18.328], [-18.496, 1.56, 16.51], [-18.769, 1.81, 19.941], [-20.304, 2.507, 18.106], [-20.344, 4.539, 16.525], [-20.344, 4.539, 19.615], [-15.488, -0.133, 18.486], [-15.42, 1.656, 16.96], [-15.495, 1.826, 20.054], [-17.141, 2.66, 18.239], [-16.879, 4.511, 16.481], [-17.2, 4.549, 19.891], [-18.604, 5.59, 18.106], [-18.688, 7.629, 16.51], [-18.769, 7.267, 19.942], [-13.796, 2.682, 18.329], [-13.859, 4.588, 16.79], [-13.865, 4.565, 20.027], [-15.509, 5.445, 18.308], [-15.452, 7.307, 16.79], [-15.469, 7.324, 20.026], [-17.135, 8.206, 18.329], [-17.211, 10.125, 16.959], [-17.027, 10.104, 20.055], [-10.796, 2.717, 18.106], [-10.724, 4.75, 16.48], [-10.596, 4.453, 19.89], [-12.219, 5.47, 18.307], [-12.301, 7.326, 16.789], [-12.277, 7.333, 20.027], [-13.883, 8.307, 18.307], [-14.01, 9.961, 16.48], [-13.815, 10.22, 19.89], [-15.482, 11.114, 18.24], [-15.756, 12.836, 16.511], [-15.403, 12.948, 19.942], [0.149, 0.035, 14.971], [-2.543, 3.604, 14.878], [-4.481, -0.344, 14.797], [-6.248, -4.509, 14.797], [-4.993, 7.256, 14.797], [-6.98, 3.057, 14.971], [-8.89, -0.689, 14.971], [-9.016, 1.735, 14.064], [-8.32, -5.9, 14.051], [-2.058, -1.45, 14.1], [-7.162, 5.711, 14.1], [-2.752, 6.156, 14.05], [-4.649, 2.147, 14.051], [-6.501, -1.858, 14.1], [-6.704, 0.667, 13.179], [-9.248, 4.271, 13.179], [-3.006, 8.676, 13.179], [-4.855, 4.672, 13.179], [-8.554, -3.337, 13.179], [-2.312, 1.068, 13.179], [-4.161, -2.936, 13.179], [-4.393, -0.4, 12.269], [-6.936, 3.204, 12.269], [-8.785, -0.801, 12.269], [-2.543, 3.604, 12.269], [-6.242, -4.405, 12.269], [-8.092, -8.409, 12.269], [-5.086, 7.208, 12.269], [-2.081, -1.468, 11.345], [-4.624, 2.136, 11.345], [-6.473, -1.869, 11.345], [-8.323, -5.873, 11.345], [-7.167, 5.74, 11.345], [-9.016, 1.735, 11.345], [-2.774, 6.14, 11.345], [-3.006, 8.676, 10.408], [-2.312, 1.068, 10.408], [-4.161, -2.936, 10.408], [-9.248, 4.271, 10.408], [-4.855, 4.672, 10.408], [-6.704, 0.667, 10.408], [-8.554, -3.337, 10.408], [-8.785, -0.801, 9.501], [0.0, 0.0, 9.501], [-5.086, 7.208, 9.501], [-6.936, 3.204, 9.501], [-2.543, 3.604, 9.501], [-4.393, -0.4, 9.501], [-6.242, -4.405, 9.501], [-6.473, -1.869, 8.524], [-9.016, 1.735, 8.524], [-2.774, 6.14, 8.524], [-4.624, 2.136, 8.524], [-8.323, -5.873, 8.524], [-2.081, -1.468, 8.524], [-7.167, 5.74, 8.524], [-4.161, -2.936, 7.755], [-6.704, 0.667, 7.755], [-8.554, -3.337, 7.755], [-2.312, 1.068, 7.755], [-9.248, 4.271, 7.755], [-3.006, 8.676, 7.755], [-4.855, 4.672, 7.755], [-5.086, 7.208, 7.023], [-4.393, -0.4, 7.023], [-6.242, -4.405, 7.023], [-3.237, 11.212, 7.023], [-6.936, 3.204, 7.023], [-8.785, -0.801, 7.023], [-2.543, 3.604, 7.023]]}}], "notes_on_the_results": {"notes": ["the sheet is polar, so its ionisation energy and affinity are those of the side that faces the contact; on the free sheet's far side the vacuum level differs from that side's by −0.74 eV, in r²SCAN", "the sheet is bound by over 2 J/m², so mixed states probably fill its gap, and the barriers only say where the free sheet's edges would lie"]}, "run_times": ["starting structure from the learned potential PET-MAD, 2 runs (102 to 109 atoms): 97 to 100 s each on 16 vCPUs (AMD EPYC).", "r²SCAN+rVV10 relaxation in our DFT code, 2 runs (102 to 109 atoms): 287 to 842 s each on 60 vCPUs (AMD EPYC, Intel Xeon).", "r²SCAN+rVV10 single point in our DFT code, 2 runs (102 to 109 atoms): 166 s each on 60 vCPUs (AMD EPYC, Intel Xeon).", "r²SCAN+rVV10 single points on the whole and its two parts in our DFT code, 2 runs (102 to 109 atoms): 160 to 204 s each on 60 vCPUs (AMD EPYC)."]}